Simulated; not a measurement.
{"formula": "Ba3Sr4O7", "space_group": "Immm", "property": "shifts of the vibrations at Γ with pressure", "method": {"name": "harmonic modes at Γ, from force constants by perturbation theory in r²SCAN, in cells with 2% less and more volume, with the shape and atoms relaxed", "program": "The DFT code, with our own scripts for the modes and their slopes", "known_error": "In our tests on 14 insulators without moments, half of 62 measured slopes, all under 10 cm⁻¹ per GPa, were met within 0.4, and nine in ten within 1.1."}, "notes": ["A Grüneisen parameter is −d ln ν/d ln V, and a slope is that times the frequency over the bulk modulus, both at zero pressure and 0 K.", "In our tests, two codes' Grüneisen parameters differed by up to 0.15 for lines above 170 cm⁻¹, and mostly by up to 0.4 for those from 90 to 150, and none under 90 was compared. For a line near 90 cm⁻¹ that pressure softens fast, they were −5.9 and −4.4.", "Polar modes are taken at their transverse frequencies.", "The remaining notes are on the crystal's structure and ground state.", "The gap in r²SCAN is typically 20 to 30% too narrow, by our tests."], "values": {"highest_mode_slope_cm-1_per_GPa": 5.7, "highest_mode_gruneisen_parameter": 1.07, "least_gruneisen_parameter_of_modes_from_50_cm-1": -0.1, "modes": [{"frequency_cm-1": 55, "symmetry": "B2g", "allowed_in": "Raman", "gruneisen_parameter": 2.9, "slope_cm-1_per_GPa": 1.9, "kinetic_energy_and_motion": "Ba 75%, Sr 23%"}, {"frequency_cm-1": 57, "symmetry": "B3u", "allowed_in": "infrared", "gruneisen_parameter": 3.2, "slope_cm-1_per_GPa": 2.2, "kinetic_energy_and_motion": "Sr 49%, Ba 47%"}, {"frequency_cm-1": 63, "symmetry": "B3g", "allowed_in": "Raman", "gruneisen_parameter": 0.2, "slope_cm-1_per_GPa": 0.2, "kinetic_energy_and_motion": "Ba 63%, Sr 32%"}, {"frequency_cm-1": 68, "symmetry": "B2u", "allowed_in": "infrared", "gruneisen_parameter": 0.4, "slope_cm-1_per_GPa": 0.4, "kinetic_energy_and_motion": "Sr 50%, Ba 42%"}, {"frequency_cm-1": 80, "symmetry": "B3u", "allowed_in": "infrared", "gruneisen_parameter": 2.4, "slope_cm-1_per_GPa": 2.3, "kinetic_energy_and_motion": "Ba 61%, Sr 37%"}, {"frequency_cm-1": 85, "symmetry": "B3u", "allowed_in": "infrared", "gruneisen_parameter": -0.1, "slope_cm-1_per_GPa": -0.1, "kinetic_energy_and_motion": "O 46%, Ba 34%, Sr 21%"}, {"frequency_cm-1": 88, "symmetry": "B2g", "allowed_in": "Raman", "gruneisen_parameter": 1.6, "slope_cm-1_per_GPa": 1.7, "kinetic_energy_and_motion": "Sr 74%, Ba 18%"}, {"frequency_cm-1": 105, "symmetry": "Ag", "allowed_in": "Raman", "gruneisen_parameter": 1.3, "slope_cm-1_per_GPa": 1.6, "kinetic_energy_and_motion": "Ba 87%"}, {"frequency_cm-1": 105, "symmetry": "B2u", "allowed_in": "infrared", "gruneisen_parameter": 5.7, "slope_cm-1_per_GPa": 7.2, "kinetic_energy_and_motion": "O 77%, Sr 19%; stretches Sr–O"}, {"frequency_cm-1": 109, "symmetry": "B1u", "allowed_in": "infrared", "gruneisen_parameter": 0.7, "slope_cm-1_per_GPa": 0.9, "kinetic_energy_and_motion": "Ba 58%, Sr 28%"}, {"frequency_cm-1": 115, "symmetry": "B2g", "allowed_in": "Raman", "gruneisen_parameter": 1.1, "slope_cm-1_per_GPa": 1.5, "kinetic_energy_and_motion": "Sr 94%"}, {"frequency_cm-1": 119, "symmetry": "B3g", "allowed_in": "Raman", "gruneisen_parameter": 4.5, "slope_cm-1_per_GPa": 6.5, "kinetic_energy_and_motion": "Sr 74%, O 21%; stretches Sr–O"}, {"frequency_cm-1": 119, "symmetry": "B2u", "allowed_in": "infrared", "gruneisen_parameter": 0.9, "slope_cm-1_per_GPa": 1.3, "kinetic_energy_and_motion": "Ba 58%, Sr 41%"}, {"frequency_cm-1": 119, "symmetry": "B3u", "allowed_in": "infrared", "gruneisen_parameter": 5.7, "slope_cm-1_per_GPa": 8.2, "kinetic_energy_and_motion": "O 48%, Sr 44%; stretches Sr–O"}, {"frequency_cm-1": 121, "symmetry": "B1u", "allowed_in": "infrared", "gruneisen_parameter": 1.4, "slope_cm-1_per_GPa": 2.1, "kinetic_energy_and_motion": "Sr 53%, Ba 28%, O 19%"}, {"frequency_cm-1": 126, "symmetry": "B2u", "allowed_in": "infrared", "gruneisen_parameter": 3.9, "slope_cm-1_per_GPa": 6.0, "kinetic_energy_and_motion": "O 83%; stretches Sr–O"}, {"frequency_cm-1": 135, "symmetry": "Ag", "allowed_in": "Raman", "gruneisen_parameter": 1.0, "slope_cm-1_per_GPa": 1.7, "kinetic_energy_and_motion": "Sr 93%"}, {"frequency_cm-1": 137, "symmetry": "B3g", "allowed_in": "Raman", "gruneisen_parameter": 3.4, "slope_cm-1_per_GPa": 5.6, "kinetic_energy_and_motion": "Sr 61%, O 31%; stretches Sr–O"}, {"frequency_cm-1": 149, "symmetry": "B2g", "allowed_in": "Raman", "gruneisen_parameter": 3.9, "slope_cm-1_per_GPa": 7.0, "kinetic_energy_and_motion": "O 91%; stretches Sr–O"}, {"frequency_cm-1": 149, "symmetry": "B1u", "allowed_in": "infrared", "gruneisen_parameter": 2.0, "slope_cm-1_per_GPa": 3.6, "kinetic_energy_and_motion": "Ba 44%, Sr 39%, O 16%"}, {"frequency_cm-1": 154, "symmetry": "B1u", "allowed_in": "infrared", "gruneisen_parameter": 3.6, "slope_cm-1_per_GPa": 6.7, "kinetic_energy_and_motion": "O 52%, Sr 30%, Ba 17%; stretches Sr–O"}, {"frequency_cm-1": 164, "symmetry": "B3u", "allowed_in": "infrared", "gruneisen_parameter": 3.2, "slope_cm-1_per_GPa": 6.4, "kinetic_energy_and_motion": "O 98%; stretches Sr–O"}, {"frequency_cm-1": 168, "symmetry": "B2u", "allowed_in": "infrared", "gruneisen_parameter": 0.9, "slope_cm-1_per_GPa": 1.8, "kinetic_energy_and_motion": "Ba 40%, Sr 34%, O 26%"}, {"frequency_cm-1": 168, "symmetry": "B3g", "allowed_in": "Raman", "gruneisen_parameter": 0.9, "slope_cm-1_per_GPa": 1.9, "kinetic_energy_and_motion": "O 56%, Ba 22%, Sr 21%"}, {"frequency_cm-1": 177, "symmetry": "Ag", "allowed_in": "Raman", "gruneisen_parameter": 1.36, "slope_cm-1_per_GPa": 2.9, "kinetic_energy_and_motion": "Sr 90%"}, {"frequency_cm-1": 226, "symmetry": "B3u", "allowed_in": "infrared", "gruneisen_parameter": 1.77, "slope_cm-1_per_GPa": 4.9, "kinetic_energy_and_motion": "O 95%; stretches Ba–O"}, {"frequency_cm-1": 240, "symmetry": "Ag", "allowed_in": "Raman", "gruneisen_parameter": 1.81, "slope_cm-1_per_GPa": 5.3, "kinetic_energy_and_motion": "O 97%; stretches Sr–O"}, {"frequency_cm-1": 249, "symmetry": "B1u", "allowed_in": "infrared", "gruneisen_parameter": 1.52, "slope_cm-1_per_GPa": 4.6, "kinetic_energy_and_motion": "O 97%; stretches Ba–O"}, {"frequency_cm-1": 250, "symmetry": "B3g", "allowed_in": "Raman", "gruneisen_parameter": 1.22, "slope_cm-1_per_GPa": 3.7, "kinetic_energy_and_motion": "O 93%; stretches Sr–O and Ba–O"}, {"frequency_cm-1": 253, "symmetry": "B2g", "allowed_in": "Raman", "gruneisen_parameter": 1.76, "slope_cm-1_per_GPa": 5.4, "kinetic_energy_and_motion": "O 98%; stretches Ba–O"}, {"frequency_cm-1": 262, "symmetry": "B3u", "allowed_in": "infrared", "gruneisen_parameter": 1.94, "slope_cm-1_per_GPa": 6.2, "kinetic_energy_and_motion": "O 94%; stretches Ba–O and Sr–O"}, {"frequency_cm-1": 263, "symmetry": "B2u", "allowed_in": "infrared", "gruneisen_parameter": 1.85, "slope_cm-1_per_GPa": 5.9, "kinetic_energy_and_motion": "O 97%; stretches Ba–O"}, {"frequency_cm-1": 276, "symmetry": "B3g", "allowed_in": "Raman", "gruneisen_parameter": 0.82, "slope_cm-1_per_GPa": 2.7, "kinetic_energy_and_motion": "O 94%; stretches Ba–O"}, {"frequency_cm-1": 279, "symmetry": "B2u", "allowed_in": "infrared", "gruneisen_parameter": 1.18, "slope_cm-1_per_GPa": 4.0, "kinetic_energy_and_motion": "O 96%; stretches Ba–O"}, {"frequency_cm-1": 282, "symmetry": "B2g", "allowed_in": "Raman", "gruneisen_parameter": 1.78, "slope_cm-1_per_GPa": 6.1, "kinetic_energy_and_motion": "O 99%; stretches Ba–O and Sr–O"}, {"frequency_cm-1": 337, "symmetry": "B1u", "allowed_in": "infrared", "gruneisen_parameter": 1.14, "slope_cm-1_per_GPa": 4.7, "kinetic_energy_and_motion": "O 98%; stretches Sr–O"}, {"frequency_cm-1": 368, "symmetry": "Ag", "allowed_in": "Raman", "gruneisen_parameter": 1.18, "slope_cm-1_per_GPa": 5.2, "kinetic_energy_and_motion": "O 98%; stretches Ba–O and Sr–O"}, {"frequency_cm-1": 429, "symmetry": "Ag", "allowed_in": "Raman", "gruneisen_parameter": 1.04, "slope_cm-1_per_GPa": 5.4, "kinetic_energy_and_motion": "O 92%; stretches Ba–O"}, {"frequency_cm-1": 441, "symmetry": "B1u", "allowed_in": "infrared", "gruneisen_parameter": 1.07, "slope_cm-1_per_GPa": 5.7, "kinetic_energy_and_motion": "O 90%; stretches Ba–O and Sr–O"}], "bulk_modulus_GPa": 83, "percent_change_of_axes_for_1_percent_of_volume": {"a": 0.33, "b": 0.33, "c": 0.33}}, "structure": {"cell": {"a": 3.763, "b": 5.336, "c": 26.466}, "sites": [["Ba", "2a", 0, 0, 0], ["Ba", "4i", 0, 0, 0.1451], ["Sr", "4i", 0, 0, 0.2852], ["Sr", "4i", 0, 0, 0.4282], ["O", "2d", 0.5, 0, 0.5], ["O", "4j", 0.5, 0, 0.0735], ["O", "4j", 0.5, 0, 0.2221], ["O", "4j", 0.5, 0, 0.3597]], "relaxed_in": "r²SCAN", "starting_structure": "a calculated one from the Materials Project"}, "ground_state": {"method": "r²SCAN", "program": "dft", "energy_above_hull_meV_per_atom": 36, "magnetic_order": "none"}, "notes_on_the_results": {"notes": ["A separate calculation of its harmonic spectrum, by frozen waves, found no imaginary mode at its own wavevectors."]}, "run_times": {"this_property": ["r²SCAN relaxation in a fixed cell, 6 runs (14 atoms, 160 k-points): from 9 s (3 steps) to 17 s (5 steps) on 16 vCPUs (AMD EPYC), summing to 77 s.", "r²SCAN DFPT Γ-point phonons with their ground state, 3 runs (14 atoms, 49 k-points): 23 to 25 s each on 16 vCPUs (AMD EPYC), summing to 73 s.", "Together these used 40 vCPU-minutes."]}}